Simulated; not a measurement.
{"formula": "La8Au2In", "space_group": "C2/m", "property": "relaxed structure and formation energy", "method": {"name": "r²SCAN", "program": "our DFT code", "known_error": "On alloys and other crystals with few anions or none in our tests, it missed measured formation enthalpies by 0.05 eV per atom and volumes by 1.5% on average. Its competing phases and elements may have used any of our builds. Put on one zero, their energies agreed within 0.13 meV per atom in nine of ten, but about one magnetic run in fifty ended in another state."}, "notes": ["A learned potential took the relaxation's first steps, and DFT finished it. No distortion of lower symmetry was looked for, except any that an order of spins or orbitals brings, so the crystal may be unstable against one.", "The values with spin–orbit coupling rest on a further run, with no atom moved. All the others leave it out. In our tests on six compounds, our DFT code and VASP differed by 0.01 eV per atom on average in the coupling's effect on the formation energy.", "The hull is built from a list of measured and predicted phases of these elements, in the same method. Most of those were relaxed by a learned potential and then loosely by DFT, which in a few left the potential's cell as it was.", "In our tests the cohesive energies of 22 transition metals missed by 0.4 eV per atom on average, and a compound carries its elements' errors in proportion.", "The states at the Fermi level are averaged over about 0.1 eV.", "A label such as La1 counts that element's sites, in the structure's order.", "The formation energy is relative to double hcp La, fcc Au and tetragonal In.", "Our list of phases has no other structure of this formula, so none was compared."], "structure": {"cell": {"a": 18.339, "b": 5.113, "c": 8.262, "beta": 114.21}, "sites": [["La", "4i", 0.0875, 0, 0.4573], ["La", "4i", 0.1792, 0, 0.9744], ["La", "4i", 0.3148, 0, 0.7082], ["La", "4i", 0.4581, 0, 0.2388], ["Au", "4i", 0.3103, 0, 0.3399], ["In", "2a", 0, 0, 0]], "relaxed_in": "r²SCAN", "before_relaxation": {"source": "a calculated one from the Alexandria database", "space_group": "C2/m", "cell": {"a": 18.26, "b": 5.137, "c": 8.238, "beta": 114.16}, "sites": [["La", "4i", 0.0883, 0, 0.4588], ["La", "4i", 0.1792, 0, 0.9695], ["La", "4i", 0.3159, 0, 0.7136], ["La", "4i", 0.4596, 0, 0.2388], ["Au", "4i", 0.3107, 0, 0.3407], ["In", "2a", 0, 0, 0]]}}, "values": {"formation_energy_eV_per_atom": -0.459, "energy_above_hull_meV_per_atom": 28, "cohesive_energy_eV_per_atom": 4.16, "band_gap_eV": 0.0, "states_at_fermi_level_per_eV_per_atom": 0.83, "unenhanced_sommerfeld_coefficient_mJ_per_K2_per_mol_of_atoms": 1.95, "density_g_per_cm3": 7.61, "volume_Å3_per_atom": 32.11, "magnetic_order": "none", "formation_energy_with_spin_orbit_eV_per_atom": -0.473, "band_gap_with_spin_orbit_eV": 0.0, "states_at_fermi_level_with_spin_orbit_per_eV_per_atom": 0.83, "dimensions_of_bonding": 3, "is_polar": false, "nearest_neighbours_Å": {"La–Au": 2.99, "La–In": 3.38}, "neighbours": {"La1": "2 Au at 3.21 Å, 1 In at 3.45 Å and 9 La at 3.45 to 3.91 Å", "La2": "3 Au (1 at 2.99 and 2 at 3.70 Å), 1 In at 3.38 Å and 8 La at 3.51 to 3.94 Å [distorted cuboctahedron]", "La3": "3 Au (1 at 3.01 and 2 at 3.35 Å), 10 La at 3.63 to 4.16 Å and 2 In at 4.14 Å", "La4": "1 Au at 3.15 Å, 9 La at 3.45 to 4.08 Å and 2 In at 3.50 Å", "Au": "9 La at 2.99 to 3.70 Å", "In": "12 La (8 at 3.38 to 3.50 and 4 at 4.14 Å) [distorted cuboctahedron]"}, "lowest_mixture_of_other_formulas": [{"formula": "La2Au", "space_group": "Pnma", "share_of_atoms": 0.545, "formation_energy_eV_per_atom": -0.632, "structure_is_from": "the Materials Project"}, {"formula": "La3In", "space_group": "P6_3/mmc", "share_of_atoms": 0.364, "formation_energy_eV_per_atom": -0.392, "structure_is_by_analogy": true}, {"formula": "La", "share_of_atoms": 0.091}], "energy_above_that_mixture_meV_per_atom": 28}, "notes_on_the_results": {"notes": ["The La₃In in the mixture lies 6 meV per atom below a measured form, which is in space group Pm-3m (COD 1538828).", "No lower state came from starting with parallel or opposed spins."]}, "run_times": {"relaxation_and_ground_state": ["The learned potential PET-MAD, first guess at the structure, which DFT may not use (11 atoms): 10 s on 4 vCPUs (AMD EPYC).", "Our DFT code, r²SCAN single point, 2 runs (11 atoms): 25 s (120 k-points, light settings) and 34 s (24 k-points, spin-polarised) on 4 vCPUs (AMD EPYC).", "Our DFT code, r²SCAN single point, 10 runs (11 atoms): from 16 s to 33 s (both of those: 120 k-points, spin-polarised, light settings) on 16 vCPUs (AMD EPYC), summing to 3.7 min.", "Our DFT code, r²SCAN relaxation (11 atoms, 135 k-points, 8 steps): 34 s on 16 vCPUs (AMD EPYC).", "Our DFT code, r²SCAN single point with band energies (11 atoms, 135 k-points, bands at 204 k-points): 27 s on 16 vCPUs (AMD EPYC).", "Our DFT code, r²SCAN single point with density of states (11 atoms, 72 k-points, 576-point k-mesh for the density of states): 25 s on 16 vCPUs (AMD EPYC).", "Our DFT code, r²SCAN+SOC single point with density of states (11 atoms, 72 k-points, 576-point k-mesh for the density of states): 2.0 min on 16 vCPUs (AMD EPYC).", "Together these used 2.0 vCPU-hours."]}}